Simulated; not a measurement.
{"formula": "Pb2NiTeO6", "space_group": "Fm-3m", "property": "Bader charges", "method": {"name": "r²SCAN+U (U = 2.4 eV on Ni), with Bader's analysis of the density", "program": "our DFT code", "known_error": "In our tests on over 100 crystals, our DFT code's and VASP's mean charges of an element differed by 0.01 e in the median, and by about 0.3 e at most, in perchlorates, where our DFT code's match a calculation with all the electrons."}, "notes": ["A Bader charge is not an oxidation state: in a salt it's usually smaller, and in an alloy it also counts how the atoms share the space.", "Our own script averages the atoms' charges, and gives any maximum of the density on a bond between two like atoms of a non-metal or metalloid to those atoms.", "The values leave out spin–orbit coupling.", "The remaining notes are on the crystal's structure and ground state.", "In our tests on oxides of divalent Mn or Ni, the gap in r²SCAN with a U was mostly too narrow, by up to 1.8 eV.", "r²SCAN+U can choose the wrong magnetic order, or give one to a crystal that really has none."], "structure": {"cell": {"a": 7.974}, "sites": [["Pb", "8c", 0.25, 0.25, 0.25], ["Ni", "4a", 0, 0, 0], ["Te", "4b", 0.5, 0.5, 0.5], ["O", "24e", 0.2589, 0, 0]], "relaxed_in": "r²SCAN+U (U = 2.4 eV on Ni)", "starting_structure": "a calculated one from the Open Quantum Materials Database"}, "values": {"mean_charges_e": {"Pb": 1.46, "Ni": 1.43, "Te": 3.45, "O": -1.3}, "mean_basin_volumes_Å3": {"Pb": 19.1, "Ni": 8.4, "Te": 8.1, "O": 12.0}}, "ground_state": {"method": "r²SCAN+U", "program": "our DFT code", "energy_above_hull_meV_per_atom": 53, "magnetic_order": "antiferromagnetic"}, "run_times": {"this_property": ["Our DFT code, r²SCAN+U single point with Bader charges (20 atoms, 150 k-points, spin-polarised): 28 s on 16 vCPUs (Intel Xeon)."]}}